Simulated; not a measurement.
{"formula": "Ti2ZnC", "space_group": "P6_3/mmc", "property": "orbital make-up of the electronic states", "method": {"name": "r²SCAN, with Löwdin's projections of the states", "program": "our DFT code", "known_error": "In our tests on 61 crystals, our DFT code and VASP agreed within 0.05 eV on a centre and 1 point on a share nine times in ten, but another choice of orbitals often changes a share by 10 to 60% of itself, and typically moves a centre by 0.1 eV, or by 0.3 for an early metal's d and 0.7 for a metal's p."}, "notes": ["Our DFT code projects the states on free atoms' orbitals, made orthogonal by Löwdin's method, and our own script averages over energy, so counts and shares are approximate.", "A shell's centre is the mean energy of the middle 80% of its filled states, over all its element's atoms, and its marks are the means around their 10% and 90% points. Its count includes its share of the bonds, so a formally empty shell has one too.", "In our tests against measurement (in arXiv:1505.05245 and arXiv:2007.11150), r²SCAN put the d states of Zn and Cd 1.6 to 3.2 eV too high.", "Energies are from the Fermi level, and states are counted down to −17 eV. A shell may have gaps between its marks, so its centre is a mean and needn't be a level. Weight in a distant band can pull a mark far out, and the centre too.", "Densities of states are of both spins, and are converged to about 5%, except beside narrow peaks and in dips. Those at the Fermi level are averaged over about 0.1 eV, so beside a steep edge they take in its tail.", "The rest of the states lies in shells that aren't named, such as most elements' outer s, or in no orbital, as between the atoms. Most metals' empty p shells aren't projected on, so their neighbours' counts and shares take in part of that weight."], "caution": "The crystal's structure or ground state is in some doubt; see the notes after the results.", "values": {"filled_shells": {"Ti 3d": {"electrons_per_atom": 2.9, "centre_eV": -2.07, "lower_mark_eV": -6.2, "upper_mark_eV": -0.3}, "Zn 3d": {"electrons_per_atom": 10.0, "centre_eV": -6.82, "lower_mark_eV": -7.1, "upper_mark_eV": -6.6}, "C 2p": {"electrons_per_atom": 3.4, "centre_eV": -3.41, "lower_mark_eV": -4.8, "upper_mark_eV": -2.3}}, "states_at_the_fermi_level_per_eV_per_atom": 0.51, "mean_states_per_eV_per_atom_in_ranges_from_the_fermi_level": {"−1.5 to 0 eV": 0.66, "−0.3 to 0 eV": 0.69, "0 to 0.3 eV": 0.51, "0 to 1.5 eV": 0.5}, "shares_at_the_fermi_level_percent": {"Ti 3d": 77, "C 2p": 4, "Zn 3d": 1, "the rest": 18}, "states_at_the_fermi_level_per_eV_per_atom_of_its_element": {"Ti 3d": 0.79, "Zn 3d": 0.015, "C 2p": 0.08}}, "structure": {"cell": {"a": 3.042, "c": 13.662}, "sites": [["Ti", "4f", "1/3", "2/3", 0.5846], ["Zn", "2c", "1/3", "2/3", 0.25], ["C", "2a", 0, 0, 0]], "relaxed_in": "r²SCAN", "starting_structure": "a calculated one from the Open Quantum Materials Database"}, "ground_state": {"method": "r²SCAN", "program": "our DFT code", "energy_above_hull_meV_per_atom": 62, "magnetic_order": "none"}, "notes_on_the_results": {"notes": ["Within 1.5 eV of the Fermi level the density of states, per eV and atom and averaged over about 0.1 eV, is highest (0.99) at −0.80 eV. It stays above half of that from −1.13 to +0.08 eV. Within 1.5 eV of the Fermi level it is lowest (0.073) at the lower end of that range.", "The remaining notes are on the crystal's structure and ground state.", "Another structure of this formula, one from Alexandria in space group R-3m, lies 28 meV per atom below the crystal."]}, "run_times": {"this_property": ["Our DFT code, r²SCAN single point with density of states (8 atoms, 507 k-points, 3,125-point k-mesh for the density of states): 27 s on 4 vCPUs (AMD EPYC)."]}}